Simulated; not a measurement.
{"material": "amorphous SiO₂/largely crystalline HfO₂ with an oxide layer of 75% Ta and 25% Pm", "family": "dipole layers between amorphous silica and largely crystalline hafnia", "design": {"dopant": "Pm", "codopant": "Ta", "share": 75}, "added_cations_1e14_per_cm2": {"Pm": 1.81, "Ta": 5.44}, "method": "Learned potentials made this structure. NEP89 quenched the two films, and PET-MAD relaxed them, and then, with every mass set to 25 u, melted the middle of the stack at 5000 K, held it at 3200 K for 4.5 ps, cooled it to 1400 K in 9 ps and then to 100 K, and relaxed it. r²SCAN in our DFT code at 500 eV (PAW, Γ point, dipole correction) then relaxed it for up to 12 steps, towards 0.12 eV/Å. Atoms tagged 0 stayed where the potentials put them, and those tagged 2 moved as one body. The undoped stacks' and crystalline oxides' values were calculated beforehand in our DFT code, with the same PAW files. A threshold shift is the vacuum step of a blank, which is the same stack with a layer of HfO₂, less this stack's. The learned potential is poor for open 4f shells, so it melted La in place of Pm, and only the DFT relaxation tells the two apart. There Pm is trivalent, with its 4f electrons held in the core, so their levels are left out of the gap.", "check_against_measurements": "This method missed its check: for six elements, differences between mean shifts were 0.32 V off, where 0.25 was allowed and predicting no change gives 0.44. That supports a large change's direction, and not its size. The other quantities are unchecked. No measured shift was compared for Pm.", "limits": "There is no silicon channel, gate metal or fixed charge, and the layer was put at the interface by hand. The potentials have no explicit long-range electrostatics. PET-MAD's energies favour large dipoles more than r²SCAN's do, so it probably exaggerates differences between layers. The slab's free faces can set its gap. The melt's height is fixed by an assumed volume for each oxide, which the added thickness mostly repeats.", "note": "This is one small glass. Its step scatters from glass to glass by 0.6 to 1.2 V, depending on the layer, so only the mean of many is a prediction. A state's shares are as our DFT code divides it among the atoms, and another division would give other shares.", "caution": "Some of these results are doubtful; see the notes after them.", "zero_of_the_shifts": "The blank only adds HfO₂ to HfO₂, which should shift nothing, yet its vacuum step lies 0.26 ± 0.05 V from that of the stack with no layer, for an unknown cause. So the zero of these shifts is unsure by about that much, and those from the blank were mostly more negative than the measured ones. This layer's mean shift is negative from the blank and positive from the stack with no layer, so the calculation doesn't show which way it moves a threshold.", "threshold_shift_of_all_cells_V": {"mean": -0.23, "standard_error": 0.068, "cells": 128, "mean_from_the_stack_with_no_layer": 0.035}, "r2SCAN": {"vacuum_step_hafnia_less_silica_eV": -0.935, "slab_gap_eV": 3.452, "highest_filled_state_shares": {"O": 0.96, "Si": 0.0, "Hf": 0.04, "Pm": 0.0, "Ta": 0.0}, "lowest_empty_state_shares": {"O": 0.35, "Si": 0.0, "Hf": 0.06, "Pm": 0.01, "Ta": 0.58}, "threshold_shift_V": -0.565, "largest_force_left_eV_per_angstrom": 0.297, "dopants": {"Pm": {"effective_coordination_number": 6.51, "oxygen_bond_angstrom": 2.398, "share_of_its_oxygens_on_Si": 0.27, "share_of_its_oxygens_on_Hf": 0.67}, "Ta": {"effective_coordination_number": 5.72, "oxygen_bond_angstrom": 1.979, "share_of_its_oxygens_on_Si": 0.23, "share_of_its_oxygens_on_Hf": 0.54}}, "Si_O_Si_bridges": 44, "oxygens_on_one_Si": 8, "O_O_bonds": 0}, "structure_from_the_learned_potentials": {"cell_angstrom": [10.5, 10.5, 29.0], "elements": "O Si O O O O Si O O O Si O O O Si O O Si O Si O Si O O O Si O Si Si O Si Si O O O O Si O O O O O Si O O O O O Si Si Si Si O O O O O O O O Si O O Si Si Si O O Si O Si O O Hf O Hf Hf Hf Hf O Hf O Hf Hf O O Hf O Hf O Hf O Hf O O Hf O O O Hf O Hf O O O O O O O O O O Hf O O O O O O O O O O O Hf Hf Hf O Hf O O Hf O O O O Hf O Hf O Hf O O O Pm O O O Ta O Ta O O Ta Pm O O Ta O O O O O O O O O Ta Ta O", "tags": "01010000100110100100010101110100001000111101111011010101101111101001001111221122122112121211222211111221222112212122211112221221111212111222212111111111111111111111111111", "positions_angstrom": [[2.121, 7.28, 5.024], [6.287, 9.607, 9.482], [10.264, 1.556, 7.759], [5.955, 10.178, 14.241], [2.691, 8.242, 7.514], [8.355, 8.876, 6.579], [4.831, 10.38, 5.908], [0.05, 10.174, 5.798], [5.801, 1.872, 11.908], [6.27, 8.581, 8.146], [0.687, 0.964, 6.535], [2.254, 9.206, 10.976], [1.244, 2.466, 9.881], [10.127, 7.461, 5.395], [1.15, 8.028, 11.074], [0.096, 8.623, 7.811], [5.405, 4.219, 6.174], [5.076, 5.065, 9.93], [1.073, 3.748, 7.364], [0.381, 2.865, 8.518], [3.674, 9.359, 5.329], [8.952, 3.749, 10.546], [3.021, 3.514, 5.501], [7.71, 9.288, 10.228], [0.8, 4.905, 5.04], [6.876, 5.674, 14.92], [6.106, 5.855, 10.91], [3.634, 5.861, 14.693], [0.868, 6.426, 5.608], [7.302, 4.396, 15.773], [1.425, 3.586, 5.789], [3.498, 0.993, 8.13], [4.831, 1.484, 5.434], [4.603, 10.494, 7.5], [6.235, 0.794, 9.476], [6.742, 6.724, 6.417], [9.913, 8.779, 6.349], [4.023, 2.496, 7.732], [3.374, 0.711, 9.712], [1.812, 4.193, 11.806], [8.288, 10.172, 12.653], [7.112, 5.429, 13.339], [6.857, 8.356, 6.661], [3.602, 5.513, 10.472], [1.71, 6.842, 12.048], [5.272, 3.441, 9.971], [8.574, 5.22, 11.092], [1.055, 6.288, 7.226], [2.689, 5.536, 11.823], [7.4, 6.027, 11.862], [1.317, 7.613, 8.116], [8.536, 8.939, 11.593], [0.813, 2.128, 5.386], [10.154, 8.624, 11.384], [2.126, 0.716, 7.278], [3.881, 0.181, 12.324], [1.358, 1.781, 12.699], [6.137, 9.443, 5.665], [7.712, 2.758, 10.36], [1.221, 7.254, 9.656], [3.619, 10.052, 10.844], [9.698, 3.822, 9.113], [3.67, 5.516, 13.112], [5.452, 5.758, 6.787], [6.225, 2.177, 10.371], [3.242, 7.932, 5.996], [4.287, 6.706, 6.18], [4.946, 9.218, 10.357], [4.372, 2.923, 6.189], [5.309, 5.519, 8.394], [1.016, 2.832, 11.492], [7.861, 7.555, 12.122], [4.365, 9.648, 20.34], [6.427, 2.733, 16.443], [2.604, 3.22, 21.955], [4.354, 4.634, 22.441], [4.366, 5.478, 18.558], [9.683, 2.938, 19.826], [4.354, 9.881, 22.454], [6.108, 5.746, 22.16], [6.135, 8.198, 19.728], [9.603, 3.216, 21.959], [0.854, 4.632, 22.441], [2.721, 8.097, 19.845], [5.256, 6.107, 15.092], [2.604, 0.494, 22.158], [9.617, 8.14, 19.897], [4.353, 8.507, 23.926], [0.831, 0.315, 18.555], [7.85, 3.259, 23.913], [9.016, 8.13, 16.611], [7.865, 4.275, 20.395], [9.605, 1.965, 23.543], [2.603, 8.468, 21.971], [4.351, 3.262, 23.912], [0.855, 9.88, 22.454], [0.677, 9.647, 20.316], [6.11, 6.409, 18.167], [0.93, 1.756, 20.036], [7.843, 5.394, 18.743], [4.375, 4.284, 20.194], [7.856, 4.632, 22.444], [0.854, 6.066, 23.972], [6.12, 0.791, 18.836], [4.355, 0.823, 23.971], [6.101, 3.222, 21.957], [6.102, 8.469, 21.971], [0.906, 4.295, 20.269], [7.806, 6.98, 20.1], [0.855, 0.822, 23.972], [0.857, 3.26, 23.911], [2.539, 9.628, 18.532], [2.604, 7.213, 23.55], [6.718, 3.527, 18.323], [7.86, 6.066, 23.974], [9.604, 0.489, 22.163], [6.106, 0.494, 22.16], [0.888, 7.133, 19.777], [3.931, 2.22, 14.584], [9.686, 1.489, 18.269], [7.594, 1.034, 16.488], [9.606, 5.744, 22.156], [9.602, 8.465, 21.969], [4.354, 6.067, 23.97], [6.21, 2.552, 19.997], [7.853, 9.879, 22.456], [6.105, 1.97, 23.541], [9.783, 9.397, 18.206], [2.514, 2.981, 19.867], [8.02, 1.708, 20.121], [9.266, 6.783, 18.114], [2.605, 1.97, 23.54], [4.205, 1.735, 19.93], [2.603, 5.746, 22.156], [2.529, 1.59, 17.996], [8.564, 9.458, 15.207], [8.056, 0.269, 18.474], [7.855, 0.821, 23.976], [9.606, 7.212, 23.55], [0.854, 8.507, 23.926], [6.106, 7.215, 23.552], [2.939, 6.788, 18.14], [7.85, 8.506, 23.927], [7.871, 9.537, 20.229], [5.562, 8.496, 16.027], [1.525, 9.843, 13.919], [0.541, 7.758, 16.232], [0.918, 0.018, 16.244], [7.913, 0.47, 14.413], [4.78, 4.055, 16.847], [1.948, 8.933, 15.504], [4.694, 1.567, 16.928], [9.491, 4.239, 18.311], [5.025, 1.191, 13.488], [0.873, 5.682, 17.845], [2.807, 4.767, 15.533], [7.404, 8.891, 17.659], [0.899, 1.144, 14.497], [9.586, 1.445, 14.385], [3.519, 9.711, 16.063], [4.475, 7.012, 20.103], [1.523, 2.523, 15.582], [2.648, 4.057, 18.106], [9.926, 3.081, 11.647], [3.038, 7.362, 14.955], [6.66, 2.058, 14.373], [5.013, 9.074, 18.13], [3.247, 2.92, 16.481], [4.192, 0.304, 18.534], [7.657, 6.957, 15.551]]}, "structure_after_r2SCAN": {"cell_angstrom": [10.5, 10.5, 29.0], "elements": "O Si O O O O Si O O O Si O O O Si O O Si O Si O Si O O O Si O Si Si O Si Si O O O O Si O O O O O Si O O O O O Si Si Si Si O O O O O O O O Si O O Si Si Si O O Si O Si O O Hf O Hf Hf Hf Hf O Hf O Hf Hf O O Hf O Hf O Hf O Hf O O Hf O O O Hf O Hf O O O O O O O O O O Hf O O O O O O O O O O O Hf Hf Hf O Hf O O Hf O O O O Hf O Hf O Hf O O O Pm O O O Ta O Ta O O Ta Pm O O Ta O O O O O O O O O Ta Ta O", "tags": "01010000100110100100010101110100001000111101111011010101101111101001001111221122122112121211222211111221222112212122211112221221111212111222212111111111111111111111111111", "positions_angstrom": [[2.121, 7.28, 5.024], [6.391, 9.559, 9.462], [10.264, 1.556, 7.759], [6.258, 9.928, 14.092], [2.691, 8.242, 7.514], [8.355, 8.876, 6.579], [4.831, 10.38, 5.908], [0.05, 10.174, 5.798], [5.818, 1.684, 11.721], [6.27, 8.581, 8.146], [0.687, 0.964, 6.535], [2.361, 9.051, 10.941], [1.312, 2.454, 9.81], [10.127, 7.461, 5.395], [1.256, 7.871, 11.064], [0.096, 8.623, 7.811], [5.405, 4.219, 6.174], [5.143, 4.967, 9.888], [1.073, 3.748, 7.364], [0.381, 2.865, 8.518], [3.674, 9.359, 5.329], [9.05, 3.689, 10.565], [3.021, 3.514, 5.501], [7.823, 9.127, 10.123], [0.8, 4.905, 5.04], [7.104, 5.415, 14.723], [6.146, 5.777, 10.87], [3.854, 5.672, 14.623], [0.868, 6.426, 5.608], [7.598, 4.239, 15.696], [1.425, 3.586, 5.789], [3.498, 0.993, 8.13], [4.831, 1.484, 5.434], [4.603, 10.494, 7.5], [6.415, 0.727, 9.357], [6.742, 6.724, 6.417], [9.913, 8.779, 6.349], [4.023, 2.496, 7.732], [3.414, 0.65, 9.714], [2.006, 3.964, 11.9], [8.442, 10.061, 12.448], [7.272, 5.099, 13.154], [6.857, 8.356, 6.661], [3.647, 5.311, 10.421], [1.788, 6.643, 11.994], [5.467, 3.369, 9.841], [8.671, 5.196, 10.967], [1.055, 6.288, 7.226], [2.796, 5.358, 11.804], [7.476, 5.912, 11.766], [1.317, 7.613, 8.116], [8.638, 8.772, 11.488], [0.813, 2.128, 5.386], [10.25, 8.433, 11.364], [2.126, 0.716, 7.278], [3.973, -0.002, 12.329], [1.459, 1.445, 12.424], [6.137, 9.443, 5.665], [7.855, 2.638, 10.46], [1.274, 7.159, 9.623], [3.688, 9.961, 10.82], [9.705, 3.793, 9.099], [3.844, 5.442, 13.026], [5.452, 5.758, 6.787], [6.373, 2.089, 10.269], [3.242, 7.932, 5.996], [4.287, 6.706, 6.18], [5.061, 9.203, 10.352], [4.372, 2.923, 6.189], [5.309, 5.519, 8.394], [1.132, 2.695, 11.437], [7.893, 7.442, 12.082], [4.364, 9.164, 19.847], [6.601, 2.47, 16.052], [2.832, 2.649, 21.526], [4.582, 4.064, 22.012], [4.582, 5.035, 18.242], [9.879, 2.472, 19.413], [4.582, 9.311, 22.026], [6.336, 5.176, 21.732], [6.356, 7.588, 19.335], [9.831, 2.646, 21.53], [1.082, 4.061, 22.012], [2.864, 7.613, 19.409], [5.505, 5.822, 14.941], [2.832, -0.076, 21.73], [9.814, 7.577, 19.477], [4.581, 7.937, 23.498], [1.025, -0.149, 18.226], [8.078, 2.688, 23.485], [9.31, 7.776, 16.199], [8.189, 3.81, 19.947], [9.833, 1.395, 23.114], [2.831, 7.898, 21.542], [4.578, 2.692, 23.483], [1.083, 9.309, 22.026], [1.054, 9.058, 19.899], [6.338, 5.942, 17.855], [1.122, 1.229, 19.711], [8.109, 4.855, 18.237], [4.636, 3.722, 19.795], [8.084, 4.061, 22.016], [1.082, 5.496, 23.543], [6.28, 0.174, 18.455], [4.583, 0.252, 23.543], [6.329, 2.651, 21.528], [6.33, 7.899, 21.543], [1.117, 3.758, 19.873], [8.076, 6.443, 19.64], [1.083, 0.251, 23.544], [1.085, 2.69, 23.483], [2.59, 8.971, 17.821], [2.832, 6.642, 23.122], [6.951, 3.017, 17.961], [8.088, 5.495, 23.546], [9.832, -0.082, 21.735], [6.334, -0.076, 21.732], [1.046, 6.572, 19.327], [4.36, 2.123, 14.409], [9.895, 1.008, 17.909], [7.762, 0.728, 16.202], [9.833, 5.174, 21.728], [9.83, 7.895, 21.541], [4.582, 5.497, 23.542], [6.322, 1.996, 19.573], [8.081, 9.309, 22.028], [6.332, 1.399, 23.113], [9.97, 8.928, 17.891], [2.712, 2.43, 19.49], [8.174, 1.211, 19.71], [9.479, 6.304, 17.586], [2.833, 1.4, 23.112], [4.385, 1.188, 19.506], [2.831, 5.176, 21.727], [2.723, 1.111, 17.644], [9.154, 9.257, 14.874], [8.256, -0.201, 18.118], [8.082, 0.25, 23.548], [9.834, 6.642, 23.122], [1.082, 7.937, 23.498], [6.334, 6.644, 23.123], [3.133, 6.292, 17.812], [8.078, 7.936, 23.499], [8.064, 8.988, 19.811], [5.814, 8.16, 15.639], [1.913, 9.499, 13.904], [0.897, 7.405, 15.978], [1.08, -0.252, 16.046], [8.226, 0.237, 14.265], [5.008, 3.784, 16.502], [2.308, 8.716, 15.615], [4.954, 1.358, 16.748], [9.8, 3.759, 17.857], [5.293, 0.935, 13.341], [1.106, 5.268, 17.416], [2.929, 4.608, 15.398], [7.641, 8.543, 17.099], [1.117, 0.757, 14.233], [9.835, 1.282, 14.207], [3.975, 9.677, 15.951], [4.666, 6.514, 19.768], [1.893, 2.136, 15.185], [2.841, 3.619, 17.796], [10.077, 3.084, 11.648], [3.501, 7.242, 14.977], [6.997, 1.855, 14.056], [5.227, 8.454, 17.755], [3.471, 2.578, 16.246], [4.421, -0.262, 18.034], [7.874, 6.778, 15.102]]}, "notes_on_the_results": {"known_limit": "Where our DFT code holds a lanthanide's 4f shell in the core, it uses pslibrary's PAW files with an added f projector. That projector was set by agreement with VASP, so a repeat in VASP isn't wholly independent. "}, "run_times": ["melt and quench of 2 cells with the learned potential PET-MAD, 64 runs (170 atoms): 2,063 to 6,745 s each on 4 vCPUs (AMD EPYC, Intel Xeon).", "r²SCAN relaxation in our DFT code, 128 runs (170 atoms): 132 to 729 s each on 16 vCPUs (AMD EPYC, Intel Xeon).", "HSE06 single point in our DFT code, 4 runs (170 atoms): 686 to 1,830 s each on 16 vCPUs (AMD EPYC, Intel Xeon)."]}